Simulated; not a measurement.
{"formula": "Bi2Se2S", "space_group": "Pnma", "property": "point defect", "of": {"defect": "Se on Bi's site", "site": ["Bi", "4c", 0.3387, 0.25, 0.9627]}, "method": {"name": "r²SCAN+rVV10 supercell at one k-point, searched from several starting structures in PBEsol, corrected for its size, and set against HSE06's band edges", "program": "VASP 6.6.1, with our DFT code for the band edges and the permittivity, and pydefect 0.10.1 for the correction"}, "notes": ["Charges from +1 to −1 were calculated, in a supercell of 60 atoms whose images lie 11.4 Å apart. There, at one mean-value k-point, away from Γ, VASP relaxed 13 defect structures with PBEsol, and then, with r²SCAN+rVV10, the best at each charge that the defect held. A relaxation stops, often at its first step in the second functional, once it is predicted to gain under 4 meV more in the first or 8 meV in the second, and that gain is counted. One that runs out of steps may have up to 50 meV left. The size correction (after Kumagai and Oba) uses a static permittivity of 21 to 110 by axis. Of two sites it is on the one that is lowest at a charge of +1, by 0.13 eV in PBEsol. Its other charges were started only there, and on another site its levels may differ.", "Only the nearest neighbours are listed, so longer bonds may be left out.", "The remaining notes are on the crystal's structure and ground state.", "Without spin–orbit coupling, the gap in r²SCAN+rVV10 of a compound of Pb, Bi or Po can be far wider than the real one, as it is in PbTe and Bi₂Te₃.", "With spin–orbit coupling a gap in r²SCAN+rVV10 is usually too narrow, so it needn't be nearer the real one than the gap without."], "caution": "The crystal's structure or ground state is in some doubt; see the notes after the results.", "structure": {"cell": {"a": 11.651, "b": 4.084, "c": 11.366}, "sites": [["Bi", "4c", 0.0131, 0.25, 0.1656], ["Bi", "4c", 0.3387, 0.25, 0.9627], ["Se", "4c", 0.0526, 0.25, 0.6337], ["Se", "4c", 0.2217, 0.25, 0.2994], ["S", "4c", 0.3815, 0.25, 0.5546]], "relaxed_in": "r²SCAN+rVV10", "starting_structure": "a calculated one from the Materials Project"}, "values": {"host_band_gap_eV": 1.54, "stable_charges": [1, -1], "transition_levels": [{"charges": "+1/-1", "above_valence_band_eV": 0.9, "below_conduction_band_eV": 0.63}], "formation_energy_with_fermi_level_at_valence_band_top_eV": {"+1": 0.06, "0": 1.1, "-1": 1.87}, "formation_energy_with_fermi_level_in_mid_gap_eV": 0.83, "growth_for_these_energies": {"favours_the_defect": "most", "chemical_potentials_from_elements_at_0_K_eV": {"Se": 0.0, "Bi": -1.1}, "in_equilibrium_with": ["the phases into which the crystal would decompose, in its place", "elemental Se", "solid Bi₂Se₃ from the Materials Project"]}, "opposite_growth": {"chemical_potentials_from_elements_at_0_K_eV": {"Se": -0.73, "Bi": 0.0}, "in_equilibrium_with": ["the phases into which the crystal would decompose, in its place", "elemental Bi", "solid Bi₂Se₃ from the Materials Project"], "adds_to_formation_energy_eV": 1.83}, "capture_of_a_carrier": {"charge_before": 0, "captures": "electron", "zero_phonon_line_eV": 0.77, "relaxation_energy_eV": 0.61, "mean_phonon_energy_meV": 13, "huang_rhys_factor": 47.8, "classical_barrier_to_nonradiative_capture_eV": 0.01, "emission_peak_if_radiative_eV": null, "emission_width_at_300_K_eV": null}}, "ground_state": {"method": "r²SCAN+rVV10", "program": "our DFT code", "energy_above_hull_meV_per_atom": 9, "magnetic_order": "none"}, "notes_on_the_results": {"notes": ["Aligned by the mean electrostatic potential, HSE06's valence-band top lies 0.21 eV below r²SCAN+rVV10's, and its conduction-band bottom 0.07 eV above r²SCAN+rVV10's, whose gap is 1.26 eV with the supercell's settings. These values leave out spin–orbit coupling, which narrows the ground state's gap by 0.47 eV. Unless it is said below, a deep level stays put while those edges move, so its depth changes by that edge's shift.", "The level (+1/−1) takes more than one electron at once (negative U), and there the charge 0 lies 0.14 eV higher.", "At a charge of +1, it has 5 Se at 2.39 to 3.25 Å, where Bi had 5 Se at 2.72 to 3.09 Å, and lies 0.5 Å off the site. At a charge of −1, it has 2 Se at 2.42 Å, where Bi had 5 Se at 2.72 to 3.09 Å (of which 3 Se are now 3.60 to 4.06 Å away), and lies 1.3 Å off the site.", "These energies put the crystal 8 meV per atom above its competing phases of other formulas, which is within the functional's error, so it is taken as level with them, which narrows the chemical potentials' range or fixes them.", "At a charge of 0 the defect can capture an electron from the conduction-band bottom, which frees 0.77 eV. The atoms then move, by 10.8 amu^½ Å in mass-weighted distance, and give 0.61 eV to phonons, so the emission peaks at 0.16 eV. Of that relaxation, 0.08 eV is the correction for the cell's size, mostly for the ions' polarisation beyond it. The motion and its forces are only those within the cell. By the forces that set off that motion, the phonons' mean energy is 13 meV, and so the Huang–Rhys factor is 48. That makes the band 0.21 eV wide at half its height in the cold, and 0.42 eV at 300 K. The two states' parabolas cross 0.01 eV up, which is the classical barrier to capture without light. Any error in HSE06's gap passes into these energies. This capture is at the level (0/−1), 0.77 eV above the valence-band top and 0.77 eV below the conduction-band bottom. That isn't among the levels above, since the state at a charge of 0 misses being stable by 0.14 eV where it comes nearest. In that state, with one unpaired electron and 74% of the atoms' spin on two Se, it has 2 Se at 2.40 Å, where Bi had 5 Se at 2.72 to 3.09 Å (of which 3 Se are now 2.95 to 3.35 Å away), and lies 0.4 Å off the site. Stiff modes rule the phonons' mean energy, so the Huang–Rhys factor is a lower bound. By these energies so much of what the capture frees goes to phonons that it would hardly give light, so its peak and width are only for information. In our tests in GaN, this method's emission peaks were 0.15 to 0.9 eV too low.", "The remaining notes are on the crystal's structure and ground state.", "The crystal lies 9 meV per atom above another structure of this formula, one built by analogy with a form of Bi₂Te₂S, in space group R-3m.", "The ground state's band edges weren't searched for again with spin–orbit coupling, so its gap with that may be too wide."], "on_the_method": {"known_error": "This sort of defect wasn't checked systematically, but donors' levels deeper than 0.1 eV were 0.4 eV from measured ones on average, and anion vacancies' 0.6 eV; formation energies were 0.5 eV off for Schottky and Frenkel pairs, nearly all in halides, and a like calculation of neutral oxygen vacancies was 0.8 eV off."}}, "run_times": {"this_property": ["Our DFT code, r²SCAN single point, 2 runs (20 atoms): 18 s (20 k-points) and 24 s (84 k-points) on 4 vCPUs.", "Our DFT code, r²SCAN single point with band energies, 3 runs (20 atoms, 20 k-points): from 26 s (bands at 24 k-points) to 33 s (bands at 18 k-points) on 4 vCPUs (Intel Xeon), summing to 91 s.", "Our DFT code, HSE06 single point with band energies (20 atoms, 32 k-points, bands at 4 k-points): 3.4 min on 32 vCPUs (AMD EPYC).", "Our DFT code, r²SCAN single point with band energies (20 atoms, 63 k-points, bands at 4 k-points): 36 s on 4 vCPUs (AMD EPYC).", "Our DFT code, r²SCAN DFPT Γ-point phonons, permittivity and Born charges with their ground state (20 atoms, 40 k-points, further k-points of its own for the field's response): 3.8 min on 16 vCPUs (AMD EPYC).", "pydefect, finite-size charge corrections, 14 runs: 3 to 4 s each on 4 vCPUs, summing to 50 s.", "Its runs, timed or not, include those on the perfect crystal, and any on an element, but not those behind its hull of competing phases."]}}